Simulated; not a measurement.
{"formula": "Fr2PdBr6", "space_group": "Fm-3m", "property": "electric field gradients and quadrupole couplings", "method": {"name": "r²SCAN+rVV10", "program": "dft", "known_error": "In our tests on 74 crystals, 83 quadrupole couplings of various elements lay typically 10% from the measured ones, and within 25% four times in five, though small ones can be far off."}, "notes": ["The gradients are for atoms at rest. Vzz is the tensor's principal value of largest size. A coupling is the size of eQVzz/h, for the isotope's tabulated quadrupole moment Q (Stone, IAEA, INDC(NDS)-0833, 2021).", "The values leave out spin–orbit coupling.", "The remaining notes are on the crystal's structure and ground state.", "Rough estimates, from structures that learned potentials relaxed, put some other structures of this formula higher, and DFT didn't calculate them.", "Nearly all the compounds of Fr from which the hull is built are copies of like elements' compounds, so a missing competing phase is likelier than usual."], "caution": "The crystal's structure or ground state is in some doubt; see the notes after the results.", "values": {"sites": {"Fr": {"Vzz_1e21_V_per_m2": 0.0}, "Pd": {"Vzz_1e21_V_per_m2": 0.0}, "Br": {"Vzz_1e21_V_per_m2": 56.7, "asymmetry": 0.0, "Vzz_axis": "along ⟨100⟩ (towards a neighbouring Pd)", "isotope": "79Br", "quadrupole_coupling_size_MHz": 423, "highest_NQR_line_MHz": 212}}}, "structure": {"cell": {"a": 10.712}, "sites": [["Fr", "8c", 0.25, 0.25, 0.25], ["Pd", "4a", 0, 0, 0], ["Br", "24e", 0.2329, 0, 0]], "relaxed_in": "r²SCAN+rVV10", "starting_structure": "a guess, made by putting other elements into another crystal's structure, with its cell estimated from like compounds, by learned potentials and a fit to DFT's volumes"}, "ground_state": {"method": "r²SCAN+rVV10", "program": "dft", "energy_above_hull_meV_per_atom": 0, "magnetic_order": "none"}, "notes_on_the_results": {"notes": ["Among the atoms of Br, Vzz lies along 3 different directions.", "By Löwdin's projections, Br's p orbital along the axis of Vzz holds 1.48 electrons, and the two across it 1.96 each on average. These counts move charge from anions to cations, so they compare only between sites with like neighbours, and to about 0.03 electron. In our tests such counts followed large changes of a gradient, but not always those of about 10%.", "The remaining notes are on the crystal's structure and ground state.", "In our tests on compounds of Rh, Ir, Pd, Pt or Au with oxygen or a halogen, so narrow a gap in r²SCAN+rVV10 was typically 45 to 65% narrower than HSE06's, which may itself be too wide."]}, "run_times": {"this_property": ["r²SCAN+rVV10 single point with electric field gradients (9 atoms, 5×5×5 k-mesh): 32 s on 4 vCPUs (Intel Xeon).", "r²SCAN+rVV10 single point (9 atoms, 5×5×5 k-mesh): 32 s on 4 vCPUs (Intel Xeon).", "Together these used 4.3 vCPU-minutes."]}}